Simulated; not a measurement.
{"formula": "C6H11Cl13N2Zn6", "space_group": "C2", "property": "spin–orbit splittings at the band edges", "method": {"name": "r²SCAN with spin–orbit coupling", "program": "dft", "known_error": "In our tests on 11 semiconductors with no atom heavier than tellurium, r²SCAN's split-off energies were typically 5% under the measured ones (in Carrier and Wei, arXiv:cond-mat/0403409), while its gaps are usually too narrow, and its spin splittings have had only one test against measurement (Sakano et al., arXiv:1205.3005)."}, "notes": ["The bands, and so the gap, were made self-consistent with spin–orbit coupling, with no atom moved.", "The remaining notes are on the crystal's structure and ground state.", "The gap in r²SCAN+rVV10 is typically 20 to 30% too narrow, by our tests."], "values": {"r²SCAN_gap_without_the_coupling_eV": 4.46, "r²SCAN_gap_with_the_coupling_eV": 4.46, "valence_top_at": "Γ", "conduction_bottom_at": "Γ", "valence_spin_splitting_meV": 0, "valence_spin_splitting_coefficient_α_eV_Å": "under 0.05", "conduction_spin_splitting_meV": 0, "conduction_spin_splitting_coefficient_α_eV_Å": "under 0.05"}, "structure": {"cell": {"a": 16.569, "b": 9.128, "c": 17.616, "beta": 108.12}, "sites": [["N", "4c", 0.0259, 0.0023, 0.2517], ["N", "4c", 0.0389, 0.209, 0.7528], ["H", "4c", -0.0025, 0.7467, 0.1682], ["H", "4c", 0.0182, 0.0676, 0.6508], ["H", "4c", 0.0564, 0.7384, 0.7597], ["H", "4c", 0.0487, 0.0167, 0.1382], ["H", "4c", 0.0306, 0.3971, 0.683], ["H", "4c", 0.0356, 0.2809, 0.8678], ["H", "4c", 0.036, 0.631, 0.252], ["H", "4c", 0.0713, 0.851, 0.3423], ["H", "4c", 0.1058, 0.4046, 0.7801], ["H", "4c", 0.1251, 0.8559, 0.2703], ["H", "4c", 0.1284, 0.2984, 0.7049], ["Zn", "4c", 0.1112, 0.4706, 0.5314], ["Zn", "4c", 0.115, 0.6504, 0.0399], ["Zn", "4c", 0.2128, 0.3299, 0.1501], ["Zn", "4c", 0.1997, 0.7933, 0.6439], ["Zn", "4c", 0.2236, 0.99, 0.0294], ["Zn", "4c", 0.2232, 0.1298, 0.5266], ["C", "4c", 0.0117, 0.0893, 0.7089], ["C", "4c", 0.0224, 0.0675, 0.1804], ["C", "4c", 0.0061, 0.7365, 0.2319], ["C", "4c", 0.0184, 0.1975, 0.8224], ["C", "4c", 0.0625, 0.858, 0.2784], ["C", "4c", 0.0784, 0.3354, 0.7283], ["Cl", "2a", 0, 0.8042, 0], ["Cl", "2b", 0, 0.3084, 0.5], ["Cl", "4c", 0.0911, 0.4755, 0.1205], ["Cl", "4c", 0.0773, 0.6501, 0.6043], ["Cl", "4c", 0.1319, 0.949, 0.5219], ["Cl", "4c", 0.1371, 0.175, 0.0324], ["Cl", "4c", 0.1347, 0.5463, 0.9303], ["Cl", "4c", 0.1364, 0.5668, 0.4229], ["Cl", "4c", 0.1898, 0.2021, 0.3963], ["Cl", "4c", 0.1829, 0.9202, 0.8991], ["Cl", "4c", 0.2223, 0.7954, 0.1117], ["Cl", "4c", 0.2214, 0.3315, 0.6039], ["Cl", "4c", 0.2483, 0.134, 0.231], ["Cl", "4c", 0.223, 0.99, 0.7242]], "relaxed_in": "r²SCAN+rVV10", "starting_structure": "a measured one from the Crystallography Open Database"}, "ground_state": {"method": "r²SCAN+rVV10", "program": "dft", "energy_above_hull_meV_per_atom": 89, "magnetic_order": "none"}, "notes_on_the_results": {"notes": ["Without the coupling, neither edge is a threefold level that lies clear of the other bands, so no split-off energy is given.", "Spins at the valence edge: the band's two branches lie within 1 meV of each other. Near Γ they have no splitting that is linear in k, or one with a coefficient under 0.05 eV Å. The fit gives about 0.005, which is too small to be resolved here.", "Spins at the conduction edge: the band's two branches lie within 1 meV of each other. Near Γ they have no splitting that is linear in k, or one with a coefficient under 0.05 eV Å."]}, "run_times": {"this_property": ["r²SCAN single point, 2 runs (76 atoms): 15 s (15 k-points) and 25 s (32 k-points) on 16 vCPUs (AMD EPYC).", "r²SCAN single point with band energies, 2 runs (76 atoms, 15 k-points): 26 s (bands at 5 k-points) and 88 s (bands at 32 k-points) on 16 vCPUs.", "r²SCAN+SOC single point with band energies (76 atoms, 15 k-points, with a search for the band edges over many further k-points): 5.6 min on 16 vCPUs (AMD EPYC).", "Together these used 2.2 vCPU-hours."]}}